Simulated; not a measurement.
{"formula": "Na2USnCl8", "space_group": "P2/m", "property": "band gap", "method": {"name": "HSE06, without phonons or spin–orbit coupling", "program": "dft", "known_error": "We have no test on such magnets, and in our tests on four magnetic dioxides of actinides HSE06 missed the measured gap by 0.3 eV on average."}, "notes": ["Spin–orbit coupling, which is left out, splits a partly filled f shell, and may change this gap markedly.", "Coordinates of k are in the reciprocal axes of the conventional cell.", "The remaining notes are on the crystal's structure and ground state.", "The ground state's moments on uranium are the spins alone, without the orbital moments that spin–orbit coupling brings. The real moments on uranium, and their order, may be quite different, or they may vanish.", "r²SCAN+U can choose the wrong magnetic order, or give one to a crystal that really has none."], "caution": "Some of these results are doubtful; see the notes after them.", "values": {"band_gap_eV": 2.11, "gap_type": "direct", "valence_top_at": "zone-boundary point k = (0, 0.5, 0.5)", "conduction_bottom_at": "zone-boundary point k = (0, 0.5, 0.5)", "least_direct_gap_eV": 2.11, "band_gap_with_spin_orbit_eV": null, "sizes_of_the_largest_moments_within_atomic_spheres_μB": {"U": 1.87}}, "structure": {"cell": {"a": 6.316, "b": 8.531, "c": 6.556, "beta": 92.52}, "sites": [["Na", "2i", 0, 0.259, 0], ["U", "1g", 0.5, 0, 0.5], ["Sn", "1h", 0.5, 0.5, 0.5], ["Cl", "2m", 0.2325, 0, 0.1776], ["Cl", "2n", 0.2247, 0.5, 0.172], ["Cl", "4o", 0.2791, 0.2277, 0.6612]], "relaxed_in": "r²SCAN+U (U = 1 eV on uranium)", "starting_structure": "a calculated one from the Alexandria database"}, "ground_state": {"method": "r²SCAN+U", "program": "dft", "energy_above_hull_meV_per_atom": 39, "band_gap_eV": 0.96, "band_gap_with_spin_orbit_eV": 1.0, "magnetic_order": "ferromagnetic", "kind_of_order_is_decided_in_this_method": false}, "notes_on_the_results": {"notes": ["Both edges belong to the majority spin.", "The valence bands are as high at the zone-boundary point k = (0.5, 0.5, 0), to within 0.01 eV.", "HSE06's state is the lower of two that were found with the d or f orbitals filled differently, by 1 meV per atom.", "HSE06 with spin–orbit coupling isn't set up here for magnets. The change that the coupling makes in r²SCAN+U would leave a gap of 2.15 eV, but what it does to this partly filled shell there needn't hold in HSE06.", "The remaining notes are on the crystal's structure and ground state.", "The magnetic order is undecided, since the lowest states are too close to rank with confidence."]}, "run_times": {"this_property": ["HSE06 single point with band energies, 2 runs (12 atoms, 24 k-points, bands at 5 k-points, spin-polarised): 10 min each on 16 vCPUs (Intel Xeon).", "PBEsol+U single point, 2 runs (12 atoms, 8 k-points, spin-polarised): 21 to 56 s each on 4 vCPUs (Intel Xeon).", "PBEsol+U search for the lowest filling of the orbitals (12 atoms, 8 k-points, spin-polarised, light settings): 69 s on 4 vCPUs (Intel Xeon).", "Together these used 5.6 vCPU-hours."]}}